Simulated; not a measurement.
{"formula": "ScTiAl6", "space_group": "P-6m2", "property": "plasma frequency and Fermi velocity", "method": {"name": "r²SCAN", "program": "The DFT code and BoltzTraP2 26.3.1", "known_error": "In our tests on 28 metals, its plasma frequencies missed the measured ones by 13% in the median and were mostly too high, most of all in the magnets Fe and FeSn, at 1.7 and 2.6 times the measured."}, "notes": ["BoltzTraP2 interpolated the bands from 840 irreducible k-points. The sums over the Fermi surface are at 300 K, without spin–orbit coupling. The plasma frequency is Drude's, unscreened. All electrons are taken to have one mean free path λ, which isn't calculated. Correlations that make electrons heavier are left out."], "caution": "The crystal's structure or ground state is in some doubt; see the notes after the results.", "structure": {"cell": {"a": 5.672, "c": 4.688}, "sites": [["Sc", "1a", 0, 0, 0], ["Ti", "1d", "1/3", "2/3", 0.5], ["Al", "3j", 0.5003, 0.4997, 0], ["Al", "3k", 0.826, 0.174, 0.5]], "relaxed_in": "r²SCAN", "starting_structure": "a calculated one from the Open Quantum Materials Database"}, "values": {"plasma_frequency_eV": 3.74, "rms_fermi_velocity_1e5_m_per_s": 4.97, "resistivity_times_mean_free_path_1e-16_ohm_m2": 18.2, "lowest_plasma_frequency_eV": 3.18, "highest_plasma_frequency_eV": 3.99, "resistivity_times_mean_free_path_along_best_axis_1e-16_ohm_m2": 16.4, "resistivity_times_mean_free_path_along_worst_axis_1e-16_ohm_m2": 23.5}, "ground_state": {"method": "r²SCAN", "program": "dft", "energy_above_hull_meV_per_atom": 80, "magnetic_order": "none"}, "notes_on_the_results": {"notes": ["The plasma frequency is 3.99 eV in the ab plane and 3.18 along c, with a root mean square of 3.74. On their own k-mesh, these sums have 0.35 states per eV and atom at the Fermi level.", "The resistivity times λ is 16.4 × 10⁻¹⁶ Ω m² in the ab plane and 23.5 along c, with a harmonic mean of 18.2.", "The remaining notes are on the crystal's structure and ground state.", "Another structure of this formula, one from Alexandria in space group P4/mmm, lies 64 meV per atom below the crystal."]}, "run_times": {"this_property": ["r²SCAN single point with band energies, 2 runs (8 atoms, 441 k-points): 15 s (bands at 60 k-points) and 17 s (bands at 152 k-points) on 4 vCPUs (Intel Xeon).", "r²SCAN single point with band energies, 5 runs (8 atoms, 441 k-points): from 8 s (bands at 320 k-points) to 35 s (bands at 840 k-points) on 16 vCPUs (Intel Xeon), summing to 77 s.", "BoltzTraP2, band interpolation and Boltzmann transport, 4 runs (8 atoms, 6 bands): from 6 s (60 irreducible k-points) to 11 s (840 irreducible k-points) on 4 vCPUs (Intel Xeon), summing to 30 s.", "Together these used 25 vCPU-minutes."]}}